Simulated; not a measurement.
{"formula": "Nb4InC2O", "space_group": "P-6m2", "property": "optical response and colour of a metal", "method": {"name": "r²SCAN", "program": "dft", "known_error": "In our tests on 21 metals, its reflectance near 633 nm missed the measured one by 4 percentage points in the median, but by 19 to 28 in copper, TiN and AuAl₂, and in an earlier test by 38 in VN."}, "notes": ["The spectrum is that of independent particles, without local fields or spin–orbit coupling. The free electrons' damping isn't calculated, but taken as 0.1 eV. The transitions between bands are smeared by 0.1 eV, and their lifetimes, which would smooth peaks and dips, are left out.", "A reflectance is a flat surface's at normal incidence, and the colour is that of its mirror reflection in daylight. They and ε are means over polarisations. The film is free-standing and has that mean ε, and the sunlight is AM1.5G. The sphere is far smaller than the wavelength, and a value for a range is a mean over photon energy.", "The lowest plasmon is taken as the first energy at which ε₁ rises through zero with an ε₂ under 2, or under 5 if that zero is sharp. The strongest peak of energy loss can lie far higher. Over 8 eV ε₁ often grazes zero, so the plasmon can be many eV wide, and another zero could have counted. Its energy hasn't been tested against measurement."], "values": {"unscreened_plasma_energy_of_free_electrons_eV": 4.66, "least_unscreened_plasma_energy_over_polarisations_eV": 2.08, "polarisation_of_plasmon_and_onset": "across c", "lowest_plasmon_eV": 17.52, "interband_onset_eV": null, "reflectance_percent": {"450 nm": 46, "550 nm": 48, "633 nm": 53, "650 nm": 53}, "permittivity_at_633_nm": {"ε1": -0.09, "ε2": 18}, "interband_ε2": {"0.5 eV": 80, "0.75 eV": 48, "1 eV": 35, "1.25 eV": 24, "1.5 eV": 20, "2 eV": 17, "3 eV": 13, "5 eV": 11}, "plasmonic_quality_−ε1/ε2_at_633_nm": 0.0, "colour_CIELAB": {"L*": 75, "a*": 2, "b*": 2, "C*": 3}, "sunlight_absorbed_by_an_opaque_piece_percent": 42, "daylight_through_a_10_nm_film_percent": 28, "width_of_hyperbolic_range_eV": 0.0, "absorption_of_a_small_sphere_in_water_um2_per_um3": {"400 to 700 nm": 16, "700 to 1350 nm": 5.8}, "mean_interband_ε2_from_800_to_2500_nm": 38}, "structure": {"cell": {"a": 3.188, "c": 12.47}, "sites": [["Nb", "2g", 0, 0, 0.3781], ["Nb", "2h", "1/3", "2/3", 0.1952], ["In", "1a", 0, 0, 0], ["C", "2i", "2/3", "1/3", 0.2867], ["O", "1d", "1/3", "2/3", 0.5]], "relaxed_in": "r²SCAN", "starting_structure": "a calculated one from the Open Quantum Materials Database"}, "ground_state": {"method": "r²SCAN", "program": "dft", "energy_above_hull_meV_per_atom": 104, "magnetic_order": "none"}, "notes_on_the_results": {"notes": ["The free electrons' plasma energy is 4.66 eV (5.5 across c and 2.1 along c). The plasmon is given for light polarised across c, where the crystal conducts best. That polarisation's ε₁ first rises through zero at 2.27 eV, but with an ε₂ of 14 that is too damped to count as a plasmon. The lowest zero that is sharp, or has little loss, is the plasmon at 17.52 eV.", "Up to 8 eV, the mean ε₂ of the transitions between bands has a local peak of 12 at 5.2 eV. For light polarised across c, the ε₂ of the transitions between bands is already over 1 at 0.3 eV, the lowest energy that is looked at, so no onset is given. A clear window, in which it stays under 1 just above the plasmon, is looked for only where the plasmon lies under 5 eV.", "At 633 nm, by axis, ε is −2.5 + 17i across c and 4.8 + 19i along c. Depending on the polarisation, it reflects 54% across c and 50% along c, a contrast of 4 points.", "Between 0.5 and 5 eV, a small sphere of it in water absorbs with its most prominent peak at 4.44 eV, where its cross-section for each volume is 44 μm² per μm³ and ε is 0.91 + 7.8i. The sphere's plasmon needs ε₁ near −3.5 and a small ε₂.", "From 1.23 eV to 2.27 eV, ε₁ is negative for one polarisation and positive for another, and that is the widest of several such stretches. But to count as hyperbolic it has to be larger in size than ε₂ in both, and no such range is 0.05 eV wide. Within that stretch it comes nearest at 1.72 eV, where ε is −4.3 + 16i across c and 5.3 + 19i along c."]}, "run_times": {"this_property": ["r²SCAN single point with independent-particle optics (8 atoms, 784 k-points, 96 bands, k·p interpolation between the k-points): 2.3 min on 4 vCPUs (Intel Xeon)."]}}